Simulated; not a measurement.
{"formula": "La2IrCu", "space_group": "P2_1/m", "property": "optical response and colour of a metal", "method": {"name": "r²SCAN", "program": "dft", "known_error": "In our tests on 21 metals, its reflectance near 633 nm missed the measured one by 4 percentage points in the median, but by 19 to 28 in copper, TiN and AuAl₂, and in an earlier test by 38 in VN."}, "notes": ["The spectrum is that of independent particles, without local fields or spin–orbit coupling. The free electrons' damping isn't calculated, but taken as 0.1 eV. The transitions between bands are smeared by 0.1 eV, and their lifetimes, which would smooth peaks and dips, are left out.", "A reflectance is a flat surface's at normal incidence, and the colour is that of its mirror reflection in daylight. They and ε are means over polarisations. The film is free-standing and has that mean ε, and the sunlight is AM1.5G. The sphere is far smaller than the wavelength, and a value for a range is a mean over photon energy. The dip is the lowest clear local minimum from 390 to 750 nm, and its place is only rough.", "r²SCAN puts the filled d bands of Cu too high, so any transitions from them begin too low, in a true metal by some tenths of an eV. r²SCAN misplaces the f levels of La, so the transitions from or to them are unreliable.", "The lowest plasmon is taken as the first energy at which ε₁ rises through zero with an ε₂ under 2, or under 5 if that zero is sharp. The strongest peak of energy loss can lie far higher. Over 8 eV ε₁ often grazes zero, so the plasmon can be many eV wide, and another zero could have counted. Its energy hasn't been tested against measurement."], "structure": {"cell": {"a": 5.915, "b": 4.419, "c": 7.993, "beta": 110.52}, "sites": [["La", "2e", 0.2224, 0.25, 0.4394], ["La", "2e", 0.2332, 0.25, 0.9256], ["Ir", "2e", 0.6587, 0.25, 0.286], ["Cu", "2e", 0.6485, 0.25, 0.7869]], "relaxed_in": "r²SCAN", "starting_structure": "a calculated one from the Open Quantum Materials Database"}, "values": {"unscreened_plasma_energy_of_free_electrons_eV": 3.96, "least_unscreened_plasma_energy_over_polarisations_eV": 3.36, "polarisation_of_plasmon_and_onset": "in the direction in which the crystal conducts best", "lowest_plasmon_eV": 12.01, "interband_onset_eV": null, "reflectance_percent": {"450 nm": 49, "550 nm": 48, "633 nm": 49, "650 nm": 50}, "permittivity_at_633_nm": {"ε1": 0.96, "ε2": 16}, "dip_in_reflectance": {"wavelength_nm": 420, "reflectance_percent": 47}, "interband_ε2": {"0.5 eV": 65, "0.75 eV": 32, "1 eV": 20, "1.25 eV": 18, "1.5 eV": 18, "2 eV": 16, "3 eV": 14, "5 eV": 8.4}, "colour_CIELAB": {"L*": 75, "a*": 0, "b*": -1, "C*": 1}, "sunlight_absorbed_by_an_opaque_piece_percent": 44, "daylight_through_a_10_nm_film_percent": 27, "width_of_hyperbolic_range_eV": 0.0, "absorption_of_a_small_sphere_in_water_um2_per_um3": {"400 to 700 nm": 15, "700 to 1350 nm": 7.1}, "mean_interband_ε2_from_800_to_2500_nm": 27}, "ground_state": {"method": "r²SCAN", "program": "dft", "energy_above_hull_meV_per_atom": 1, "magnetic_order": "none"}, "notes_on_the_results": {"notes": ["The free electrons' plasma energy is 3.96 eV (4.5 along b, 3.9 at 8° from c and 3.4 nearly perpendicular to the bc plane). The plasmon is given for light polarised in the direction in which the crystal conducts best. That polarisation's ε₁ first rises through zero at 1.81 eV, but with an ε₂ of 17 that is too damped to count as a plasmon. The lowest zero that is sharp, or has little loss, is the plasmon at 12.01 eV.", "For light polarised in the direction in which the crystal conducts best, the ε₂ of the transitions between bands is already over 1 at 0.3 eV, the lowest energy that is looked at, so no onset is given. A clear window, in which it stays under 1 just above the plasmon, is looked for only where the plasmon lies under 5 eV.", "At 633 nm, depending on the polarisation, the reflectance runs from 47 to 50%, a contrast of 3 points.", "The absorption of a small sphere of it in water has no strong, clear peak between 0.5 and 5 eV, but rises to 63 μm² per μm³ by 5 eV. The sphere's plasmon needs ε₁ near −3.5 and a small ε₂.", "From 2.25 eV to 3.32 eV, ε₁ is negative for one polarisation and positive for another, and that is the widest of several such stretches. But to count as hyperbolic it has to be larger in size than ε₂ in both, and no such range is 0.05 eV wide. Within that stretch it comes nearest at 2.60 eV, where ε is −3.0 + 16i along b and 3.2 + 16i perpendicular to the bc plane."]}, "run_times": {"this_property": ["r²SCAN single point with independent-particle optics (8 atoms, 324 k-points, 173 bands, k·p interpolation between the k-points): 5.5 min on 4 vCPUs (Intel Xeon Platinum 8488C)."]}}